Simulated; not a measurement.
{"formula": "Nb4Mo2Al3C3", "space_group": "C2/c", "property": "orbital make-up of the electronic states", "method": {"name": "r²SCAN, with Löwdin's projections of the states", "program": "our DFT code", "known_error": "In our tests on 61 crystals, our DFT code and VASP agreed within 0.05 eV on a centre and 1 point on a share nine times in ten, but another choice of orbitals often changes a share by 10 to 60% of itself, and typically moves a centre by 0.1 eV, or by 0.3 for an early metal's d and 0.7 for a metal's p."}, "notes": ["Our DFT code projects the states on free atoms' orbitals, made orthogonal by Löwdin's method, and our own script averages over energy, so counts and shares are approximate.", "A shell's centre is the mean energy of the middle 80% of its filled states, over all its element's atoms, and its marks are the means around their 10% and 90% points. Its count includes its share of the bonds, so a formally empty shell has one too.", "Energies are from the Fermi level, and states are counted down to −17 eV. A shell may have gaps between its marks, so its centre is a mean and needn't be a level. Weight in a distant band can pull a mark far out, and the centre too.", "Densities of states are of both spins, and are converged to about 5%, except beside narrow peaks and in dips. Those at the Fermi level are averaged over about 0.1 eV, so beside a steep edge they take in its tail.", "The rest of the states lies in shells that aren't named, such as most elements' outer s, or in no orbital, as between the atoms. Most metals' empty p shells aren't projected on, so their neighbours' counts and shares take in part of that weight."], "values": {"filled_shells": {"Nb 4d": {"electrons_per_atom": 4.1, "centre_eV": -3.32, "lower_mark_eV": -7.8, "upper_mark_eV": -0.7}, "Mo 4d": {"electrons_per_atom": 5.2, "centre_eV": -3.29, "lower_mark_eV": -7.2, "upper_mark_eV": -0.7}, "Al 3p": {"electrons_per_atom": 2.1, "centre_eV": -3.27, "lower_mark_eV": -7.0, "upper_mark_eV": -1.4}, "C 2p": {"electrons_per_atom": 3.1, "centre_eV": -5.06, "lower_mark_eV": -6.4, "upper_mark_eV": -3.3}}, "states_at_the_fermi_level_per_eV_per_atom": 0.34, "mean_states_per_eV_per_atom_in_ranges_from_the_fermi_level": {"−1.5 to 0 eV": 0.36, "−0.3 to 0 eV": 0.37, "0 to 0.3 eV": 0.38, "0 to 1.5 eV": 0.52}, "shares_at_the_fermi_level_percent": {"Nb 4d": 50, "Mo 4d": 36, "Al 3p": 6, "C 2p": 4, "the rest": 3}, "states_at_the_fermi_level_per_eV_per_atom_of_its_element": {"Nb 4d": 0.52, "Mo 4d": 0.74, "Al 3p": 0.086, "C 2p": 0.059}}, "structure": {"cell": {"a": 9.252, "b": 5.339, "c": 14.011, "beta": 102.76}, "sites": [["Nb", "8f", 0.1139, 0.084, 0.0914], ["Nb", "8f", 0.2198, 0.0831, 0.4085], ["Mo", "8f", 0.0544, 0.417, 0.9148], ["Al", "4e", 0, 0.8901, 0.25], ["Al", "8f", 0.1531, 0.4306, 0.2501], ["C", "4c", 0.25, 0.25, 0], ["C", "8f", 0.0838, 0.2483, 0.5]], "relaxed_in": "r²SCAN", "starting_structure": "a calculated one from the Open Quantum Materials Database"}, "ground_state": {"method": "r²SCAN", "program": "our DFT code", "energy_above_hull_meV_per_atom": 78, "magnetic_order": "none"}, "notes_on_the_results": {"notes": ["Within 1.5 eV of the Fermi level the density of states, per eV and atom and averaged over about 0.1 eV, is highest (0.73) at +0.90 eV. Within 1.5 eV of the Fermi level it is lowest (0.27) at −1.15 eV."]}, "run_times": {"this_property": ["Our DFT code, r²SCAN single point with density of states (24 atoms, 8×8×8 k-mesh, 14×14×14 k-mesh for the density of states): 13 min on 16 vCPUs (Intel Xeon)."]}}